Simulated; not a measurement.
{"formula": "YSc5Pd6", "space_group": "Cmmm", "property": "plasma frequency and Fermi velocity", "method": {"name": "r²SCAN", "program": "The DFT code and BoltzTraP2 26.3.1", "known_error": "In our tests on 28 metals, its plasma frequencies missed the measured ones by 13% in the median and were mostly too high, most of all in the magnets Fe and FeSn, at 1.7 and 2.6 times the measured."}, "notes": ["BoltzTraP2 interpolated the bands from 2760 irreducible k-points. The sums over the Fermi surface are at 300 K, without spin–orbit coupling. The plasma frequency is Drude's, unscreened. All electrons are taken to have one mean free path λ, which isn't calculated. Correlations that make electrons heavier are left out."], "values": {"plasma_frequency_eV": 5.87, "rms_fermi_velocity_1e5_m_per_s": 6.4, "resistivity_times_mean_free_path_1e-16_ohm_m2": 9.41, "lowest_plasma_frequency_eV": 5.72, "highest_plasma_frequency_eV": 5.97, "resistivity_times_mean_free_path_along_best_axis_1e-16_ohm_m2": 9.11, "resistivity_times_mean_free_path_along_worst_axis_1e-16_ohm_m2": 9.91}, "structure": {"cell": {"a": 4.709, "b": 14.175, "c": 6.642}, "sites": [["Y", "2a", 0, 0, 0], ["Sc", "2d", 0, 0, 0.5], ["Sc", "4i", 0, 0.3308, 0], ["Sc", "4j", 0, 0.3338, 0.5], ["Pd", "4l", 0, 0.5, 0.2649], ["Pd", "8n", 0, 0.1721, 0.2554]], "relaxed_in": "r²SCAN", "starting_structure": "a calculated one from the Alexandria database"}, "ground_state": {"method": "r²SCAN", "program": "dft", "energy_above_hull_meV_per_atom": 18, "magnetic_order": "none"}, "notes_on_the_results": {"notes": ["The plasma frequency is 5.97 eV along a, 5.91 along c and 5.72 along b, with a root mean square of 5.87. On their own k-mesh, these sums have 0.59 states per eV and atom at the Fermi level.", "The resistivity times λ is 9.11 × 10⁻¹⁶ Ω m² along a, 9.24 along c and 9.91 along b, with a harmonic mean of 9.41."]}, "run_times": {"this_property": ["r²SCAN single point with band energies, 12 runs (12 atoms, 192 k-points): from 12 s (bands at 320 k-points) to 87 s (bands at 920 k-points) on 16 vCPUs, summing to 6.5 min.", "BoltzTraP2, band interpolation and Boltzmann transport, 5 runs (12 atoms, 8 bands): from 6 s (70 irreducible k-points) to 48 s (2,760 irreducible k-points) on 4 vCPUs (Intel Xeon), summing to 78 s.", "Together these used 1.8 vCPU-hours."]}}